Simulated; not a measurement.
{"formula": "Tl2Nb6VCl18", "space_group": "R-3", "property": "magnetic ordering temperature, exchange couplings and magnons", "method": {"name": "r²SCAN+U (U = 1 eV on V) fit to collinear orders' energies, with a classical Monte Carlo", "program": "The DFT code and UppASD 6.0.2", "known_error": "On oxides and fluorides with a U it was mostly too low, and came within a quarter of the measured ordering temperature for 7 of 9 in our first test but only 1 of 11 in a second, where it gave 0.1 to 2 times the measured one, and it was far too high for a ferromagnetic iodide."}, "notes": ["These values belong to the calculated collinear order, which may well not be the real one, and another order would have others.", "The couplings are from the energies of collinear orders, with the relaxed crystal held. 6 runs were made, in cells of up to 54 atoms. The k-meshes have 18 to 25 points.", "The values leave out spin–orbit coupling.", "The remaining notes are on the crystal's structure and ground state.", "In our tests on five chlorides and bromides, the gap in r²SCAN with a U was up to 1.5 eV too narrow.", "r²SCAN+U can choose the wrong magnetic order, or give one to a crystal that really has none."], "caution": "Some of these results are doubtful; see the notes after them.", "structure": {"cell": {"a": 9.202, "c": 25.345}, "sites": [["Tl", "6c", 0, 0, 0.278], ["Nb", "18f", 0.0439, 0.2016, 0.547], ["V", "3a", 0, 0, 0], ["Cl", "18f", 0.029, 0.2409, 0.9419], ["Cl", "18f", 0.0482, 0.2442, 0.1675], ["Cl", "18f", 0.0508, 0.2364, 0.389]], "relaxed_in": "r²SCAN+U (U = 1 eV on V)", "starting_structure": "a measured one from the Crystallography Open Database"}, "values": {"curie_temperature_K": null}, "ground_state": {"method": "r²SCAN+U", "program": "dft", "energy_above_hull_meV_per_atom": 2, "magnetic_order": "ferromagnetic", "kind_of_order_is_decided_in_this_method": false}, "notes_on_the_results": {"notes": ["The fit is too poor for any of the figures below to be given as a value. Such a misfit comes from couplings of more than two spins, from orbitals that are filled differently in different orders, or from longer couplings than could be fitted.", "They are fitted to E = −Σ J e·e over pairs of unit vectors, so a positive J favours parallel spins. There are 2 couplings, out to 10.0 Å, which take in those of longer bonds. Of the couplings, 1 is too small to tell from none, and taken as none. The fit misses the energies by 0.02 meV per spin, where those energies span 0.06 meV per spin. The spins are V 3.0 μB, by the orders' net moments.", "No coupling reaches 0.01 meV, so its spins are as good as free, and there are no values.", "The remaining notes are on the crystal's structure and ground state.", "The magnetic order is undecided, since the lowest states are too close to rank with confidence. The spins lie 9.2 Å or more apart and hardly couple, so they would be paramagnetic at all but the lowest temperatures."]}, "run_times": {"this_property": ["r²SCAN+U single point, 6 runs (54 atoms, spin-polarised): from 21 s (25 k-points) to 51 s (18 k-points) on 16 vCPUs (AMD EPYC), summing to 3.5 min."]}}